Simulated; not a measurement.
{"formula": "La2Zr2O7", "space_group": "C2/m", "property": "point defect", "of": {"defect": "La on Zr's site"}, "method": {"name": "HSE06 supercell at one k-point, with the atoms held where r²SCAN left them after a search in PBEsol, and corrected for its size", "program": "VASP 6.6.1, with our DFT code for the band gap and the permittivities, and pydefect 0.10.1 for the correction", "known_error": "This sort of defect wasn't checked systematically, but donors' levels deeper than 0.1 eV were 0.3 eV from measured ones on average, and anion vacancies' 0.5 eV; it binds localised holes less deeply than our study in r²SCAN, by up to 2 eV in the widest gaps."}, "notes": ["Charges from +3 to −1 were calculated, in a supercell of 55 atoms whose images lie 9.9 Å apart. There, at one mean-value k-point, away from Γ, VASP relaxed 17 defect structures with PBEsol, and then, with r²SCAN, the best at each charge that the defect held. A relaxation stops, often at its first step in the second functional, once it is predicted to gain under 4 meV more in the first or 8 meV in the second, and that gain is counted. One that runs out of steps may have up to 50 meV left. The size correction (after Kumagai and Oba) uses a static permittivity of 10.1 to 15.3 by axis.", "VASP then ran HSE06 on five of the defect's structures and on the perfect cell, with the atoms held. Those are the states that were stable in r²SCAN or might become so, with any other spin that lay lowest in PBEsol but that neither of the two could hold, and the hybrid hasn't tested any other charge. The valence-band top is the perfect cell's highest level, moved by r²SCAN's step from its k-point to the true top, and the gap of 5.6 eV is HSE06's by our DFT code.", "Where La has a partly filled d or f shell, its levels are less sure, since its structures and spins come from semilocal functionals, and a hybrid too can misplace such a shell. Much of the conduction-band bottom lies on La, whose 4f levels r²SCAN misplaces, so the defect's levels are less sure than usual.", "This La has no valence electron left to give once the defect's charge is −1, so at +1 the further holes are on the host's atoms. Only the nearest neighbours are listed, so longer bonds may be left out.", "The remaining notes are on the crystal's structure and ground state.", "The gap in r²SCAN is typically 20 to 30% too narrow, by our tests."], "caution": "Some of these results are doubtful; see the notes after them.", "structure": {"cell": {"a": 7.189, "b": 10.04, "c": 5.651, "beta": 100.51}, "sites": [["La", "4g", 0, 0.3072, 0], ["Zr", "4i", 0.2531, 0, 0.4023], ["O", "2c", 0, 0, 0.5], ["O", "4i", 0.4412, 0, 0.7195], ["O", "8j", 0.2327, 0.1642, 0.2057]], "relaxed_in": "r²SCAN", "starting_structure": "a calculated one from the Alexandria database"}, "values": {"host_band_gap_eV": 5.64, "stable_charges": [2, 1, -1], "transition_levels": [{"charges": "+2/+1", "above_valence_band_eV": 0.81, "below_conduction_band_eV": 4.83}, {"charges": "+1/-1", "above_valence_band_eV": 1.2, "below_conduction_band_eV": 4.44}]}, "ground_state": {"method": "r²SCAN", "program": "our DFT code", "energy_above_hull_meV_per_atom": 156, "magnetic_order": "none"}, "notes_on_the_results": {"notes": ["As the Fermi level rises through the gap, the defect's charge goes from +2 to +1, then −1. (+2/+1) lies 0.81 eV above the valence-band top and 4.83 eV below the conduction-band bottom. (+1/−1) lies 1.20 eV above the valence-band top and 4.44 eV below the conduction-band bottom. It takes more than one electron at once (negative U), and there the charge 0 lies 0.19 eV higher.", "Counting from the valence-band top, the study from r²SCAN's energies, in the same gap, has (+2/+1) at 0.78 eV; (+1/0) unsettled at 0.81 eV; (0/−1) at 1.47 eV. That study's energy at a charge of 0 isn't plain r²SCAN's, whose self-interaction tends to spread a carrier. The trapped hole's energy is taken from its orbital, as calculated in the same structure without that carrier.", "At a charge of −1, it has 5 O at 2.19 to 2.63 Å, where Zr had 5 O at 1.98 to 2.42 Å. At a charge of +1, it has 5 O at 2.17 to 2.61 Å, where Zr had 5 O at 1.98 to 2.42 Å, and lies 0.8 Å off the site, and one O atom has moved 1.4 Å off its site, and two O have formed a bond of 1.46 Å. At a charge of +2, with one unpaired electron and 94% of the atoms' spin on two O, it has 4 O at 2.14 to 2.55 Å, where Zr had 4 O at 1.98 to 2.04 Å (of which 1 O is now 2.62 Å away), and lies 1.0 Å off the site, and one O atom has moved 1.5 Å off its site, and two O have formed a bond of 1.34 Å.", "At a charge of +2, HSE06 leaves a force of 1.5 eV/Å, net of any in the perfect cell, on an atom, so that state might gain up to some tenths of an eV by relaxing. With self-interaction taken out, the study in r²SCAN traps a hole 1.47 eV from the valence-band top, at a charge of 0. Methods can differ by half an eV or more on such a carrier, even on one structure.", "In the study in r²SCAN, the last hole at a charge of +2 is bound hardly more deeply, if at all, than one that traps itself in the perfect crystal, which gains 0.74 eV with its self-interaction avoided. So it may belong or pass to the host, and that charge may not be stable. HSE06 often makes so wide a gap too narrow, by a few tenths of an eV or, in the widest, by over 2 eV, so levels may lie further from one edge or both than is given, and one just inside the true gap may be missed.", "The remaining notes are on the crystal's structure and ground state.", "The crystal lies 156 meV per atom above another structure of this formula, a measured one (COD 2002248) in space group Fd-3m."]}, "run_times": {"this_property": ["Our DFT code, r²SCAN single point (11 atoms, 48 k-points): 8 s on 4 vCPUs (AMD EPYC).", "Our DFT code, HSE06 single point with band energies (11 atoms, 30 k-points, bands at 3 k-points): 62 s on 16 vCPUs (AMD EPYC).", "Our DFT code, r²SCAN single point with band energies (11 atoms, 80 k-points, bands at 4 k-points): 9 s on 4 vCPUs (AMD EPYC).", "Our DFT code, r²SCAN DFPT Γ-point phonons, permittivity and Born charges with their ground state (11 atoms, 48 k-points, further k-points of its own for the field's response): 24 s on 16 vCPUs (AMD EPYC).", "pydefect, finite-size charge corrections, 28 runs: 2 to 3 s each on 4 vCPUs (AMD EPYC), summing to 66 s.", "Its runs, timed or not, include those on the perfect crystal, and the semilocal search for the defect's structures."]}}